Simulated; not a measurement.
{"material": "amorphous Nb₀.₇Pr₀.₃O₁.₆N₀.₄ on GaN", "family": "amorphous insulators on GaN and silicon carbide", "design": {"channel": "GaN", "host": "Nb", "guest": "Pr", "share": 0.3, "nitrogen": 0.2}, "what": "band alignment of amorphous Nb₀.₇Pr₀.₃O₁.₆N₀.₄ on GaN(0001)", "method": "The line-up is the mean of 10 stacks in r²SCAN, and the insulator's edges are the median of 6 vibrating cells in dielectric-dependent PBE0. All were quenched with the learned potential PET-MAD. The channel's edges are HSE06's, with spin–orbit coupling. The code is our DFT code, but for the channel's lattice and spin–orbit shift and the permittivity, which are VASP's. The interfaces are abrupt, with no interlayer. A stack has a gap if r²SCAN gives it over 0.3 eV at its one k-point. The others are averaged in, and the barriers are unsound if they are the majority. The optical permittivity is from r²SCAN in VASP.", "check_against_measurements": {"summary": "Barriers for holes were compared with 18 photoemission values from three groups, mostly of simple oxides on GaN. A change of insulator within one group's values was 0.63 eV off, against 1.03 eV for predicting no change, but among the metal oxides alone it was hardly better than predicting no change. Barriers for electrons failed the same check (1.6 eV off, no better than no change), and oxynitrides, the interface's own dipole and the other properties are unchecked.", "properties": {"barrier for holes": {"bar": "missed, with an error in a change of 0.63 eV, where 0.5 was allowed and predicting no change gives 1.03", "least_change_taken_as_resolved": "0.65 eV"}}, "failed": {"barrier for electrons": "an error in a change of 1.63 eV, against a bar of 0.50 and 1.60 for predicting no change"}}, "known_limit": "Against 12 measured cases on GaN and SiC, ten of this method's conduction edges were within about 0.8 eV, as often high as low. MgO's was about 3 eV too low, and that of an oxide of Al and Ti 1.5 eV too high. So a change in the barrier for electrons between insulators was no better than predicting none. Where our DFT code holds a lanthanide's 4f shell in the core, it uses pslibrary's PAW files with an added f projector. That projector was set by agreement with VASP, so a repeat in VASP isn't wholly independent.", "caveats": ["The learned potential treated Pr as La. DFT has Pr with its 4f shell in the core, so the edges leave out any 4f levels.", "By our own rule, a cell is partly crystallised if its cations' strongest Bragg peak is over half a perfect crystal's. Glassy ones have 0.15 to 0.4 of it, and some lie between.", "The hybrid's gaps of these glasses can miss those of real films by about 2 eV either way. Silica's is 9.9 eV against a measured 8.9 (Afanas'ev and Stesmans, 2000), and MgO's barriers on GaN are 2.3 eV for holes and 0.1 for electrons, against a measured 1.2 and 2.8 (Supardan and colleagues, 2019)."], "percent_of_stacks_with_a_gap": 100.0, "channel_gap_ev": 3.154, "values": {"electron_barrier_ev": 0.724, "hole_barrier_ev": 0.007, "insulator_gap_ev": 3.885}, "standard_errors_of_sampling": {"electron_barrier_ev": 0.127, "hole_barrier_ev": 0.123, "insulator_gap_ev": 0.148}, "partly_crystallised_but_counted_with_the_rest": {"stacks": "0 of 10", "cells_of_the_glass": "0 of 6"}, "definitions": "The barrier for holes is the channel's valence edge less the insulator's, and that for electrons is the insulator's conduction edge less the channel's. By our own rule, the glass's valence edge passes over one filled level for every 20 anions, which in oxides usually puts it 0.2 to 0.7 eV under the highest, and with nitrogen can put it further. Its conduction edge passes over up to as many empty levels that are spread over fewer than ten atoms.", "run_times": ["r²SCAN and HSE06 on the channel's crystal in our DFT code (4 atoms): 11 s on 16 vCPUs (Intel Xeon).", "melt, quench and vibrations of the glass with PET-MAD, 6 runs (99 atoms): 1,165 to 1,308 s each on 4 vCPUs (Intel Xeon).", "r²SCAN relaxation of the glass in our DFT code, 6 runs (99 atoms): 450 to 1,407 s each on 16 vCPUs (Intel Xeon).", "levels of the glass in our DFT code, once with HSE06 and twice with dielectric-dependent PBE0, 6 runs (99 atoms): 396 to 777 s each on 16 vCPUs (Intel Xeon).", "melt and quench of the insulator on the channel with PET-MAD, 10 runs (284 atoms): 642 to 2,291 s each on 16 vCPUs (AMD EPYC, Intel Xeon).", "r²SCAN relaxation of the stack in our DFT code, 10 runs (374 atoms): 693 to 1,370 s each on 16 vCPUs (Intel Xeon)."]}